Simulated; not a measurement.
{"formula": "Sc2Ni2Ga3", "space_group": "C2/m", "property": "relaxed structure and formation energy", "method": {"name": "r²SCAN", "program": "dft", "known_error": "On alloys and other crystals with few anions or none in our tests, it missed measured formation enthalpies by 0.05 eV per atom and volumes by 1.5% on average. Its competing phases and elements may have used any of our builds. Put on one zero, their energies agreed within 0.13 meV per atom in nine of ten, but about one magnetic run in fifty ended in another state."}, "notes": ["A learned potential took the relaxation's first steps, and DFT finished it. No distortion of lower symmetry was looked for, except any that an order of spins or orbitals brings, so the crystal may be unstable against one.", "The hull is built from a list of measured and predicted phases of these elements, in the same method. Most of those were relaxed by a learned potential and then loosely by DFT, which in a few left the potential's cell as it was.", "In our tests the cohesive energies of 22 transition metals missed by 0.4 eV per atom on average, and a compound carries its elements' errors in proportion.", "The states at the Fermi level are averaged over about 0.1 eV.", "A label such as Ga1 counts that element's sites, in the structure's order.", "The formation energy is relative to hcp Sc (ferromagnetic in r²SCAN, unlike the real metal; the moments lower that metal by about 40 meV per Sc atom), ferromagnetic fcc Ni and α-Ga.", "Our list of phases has no other structure of this formula, so none was compared."], "structure": {"cell": {"a": 9.447, "b": 3.964, "c": 6.353, "beta": 114.19}, "sites": [["Sc", "4i", 0.3515, 0, 0.218], ["Ni", "4i", 0.366, 0, 0.7922], ["Ga", "2a", 0, 0, 0], ["Ga", "4i", 0.1265, 0, 0.4487]], "relaxed_in": "r²SCAN", "before_relaxation": {"source": "a calculated one from the Alexandria database", "space_group": "C2/m", "cell": {"a": 9.469, "b": 4.003, "c": 6.437, "beta": 113.97}, "sites": [["Sc", "4i", 0.3511, 0, 0.2167], ["Ni", "4i", 0.3653, 0, 0.7935], ["Ga", "2a", 0, 0, 0], ["Ga", "4i", 0.1258, 0, 0.4492]]}}, "values": {"formation_energy_eV_per_atom": -0.634, "energy_above_hull_meV_per_atom": 50, "cohesive_energy_eV_per_atom": 4.33, "band_gap_eV": 0.0, "states_at_fermi_level_per_eV_per_atom": 0.72, "unenhanced_sommerfeld_coefficient_mJ_per_K2_per_mol_of_atoms": 1.7, "density_g_per_cm3": 6.37, "volume_Å3_per_atom": 15.5, "magnetic_order": "none", "dimensions_of_bonding": 3, "is_polar": false, "nearest_neighbours_Å": {"Ni–Ga": 2.42, "Sc–Ni": 2.7}, "neighbours": {"Sc": "4 Ni (1 at 2.70, 1 at 2.76 and 2 at 2.84 Å), 8 Ga at 2.85 to 3.12 Å and 3 Sc (2 at 3.31 and 1 at 3.53 Å)", "Ni": "5 Ga (1 at 2.42, 2 at 2.43 and 2 at 2.52 Å), 4 Sc (1 at 2.70, 1 at 2.76 and 2 at 2.84 Å) and 1 Ni at 2.81 Å", "Ga1": "4 Ni at 2.43 Å, 2 Ga at 2.60 Å and 6 Sc (2 at 3.03 and 4 at 3.07 Å) [icosahedron]", "Ga2": "3 Ni (1 at 2.42 and 2 at 2.52 Å), 4 Ga (1 at 2.60, 1 at 2.72 and 2 at 2.92 Å) and 5 Sc (2 at 2.85, 1 at 3.04 and 2 at 3.12 Å)"}, "lowest_mixture_of_other_formulas": [{"formula": "ScNiGa2", "space_group": "Cmcm", "share_of_atoms": 0.571, "formation_energy_eV_per_atom": -0.686, "structure_is_from": "the Materials Project"}, {"formula": "ScNiGa", "space_group": "Pnma", "share_of_atoms": 0.429, "formation_energy_eV_per_atom": -0.68, "structure_is_by_analogy": true}], "energy_above_that_mixture_meV_per_atom": 50}, "notes_on_the_results": {"notes": ["The relaxed crystal is itself among the listed phases, one from Alexandria.", "No lower state came from starting with parallel or opposed spins."]}, "run_times": {"relaxation_and_ground_state": ["The learned potential PET-OMat, first guess at the structure, which DFT may not use (7 atoms): 16 s on 4 vCPUs (AMD EPYC).", "r²SCAN single point, 6 runs (7 atoms): from 11 s (288 k-points, light settings) to 29 s (288 k-points, spin-polarised, light settings) on 4 vCPUs, summing to 2.1 min.", "r²SCAN single point, 5 runs: from 8 s (7 atoms, 864 k-points) to 19 s (14 atoms, 144 k-points, spin-polarised, light settings) on 16 vCPUs (AMD EPYC), summing to 70 s.", "r²SCAN relaxation (7 atoms, 400 k-points, 7 steps): 14 s on 16 vCPUs (AMD EPYC).", "r²SCAN single point with band energies (7 atoms, 450 k-points, bands at 546 k-points): 11 s on 16 vCPUs (AMD EPYC).", "Together these used 35 vCPU-minutes."]}}